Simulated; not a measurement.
{"formula": "Cs4La3CeTe8", "space_group": "R-3m", "property": "Bader charges", "method": {"name": "r²SCAN+rVV10, with Bader's analysis of the density", "program": "our DFT code", "known_error": "In our tests on over 100 crystals, our DFT code's and VASP's mean charges of an element differed by 0.01 e in the median, and by about 0.3 e at most, in perchlorates, where our DFT code's match a calculation with all the electrons."}, "notes": ["A Bader charge is not an oxidation state: in a salt it's usually smaller, and in an alloy it also counts how the atoms share the space.", "Our own script averages the atoms' charges, and gives any maximum of the density on a bond between two like atoms of a non-metal or metalloid to those atoms.", "The values leave out spin–orbit coupling.", "The remaining notes are on the crystal's structure and ground state.", "r²SCAN leaves the 4f electron of trivalent Ce at the Fermi level, which can make an insulator a metal. A partly filled 4f shell has several states in r²SCAN, and a calculation can end in one that is up to 0.1 eV per atom above the lowest.", "r²SCAN+rVV10 can choose the wrong magnetic order, or give one to a crystal that really has none."], "caution": "The crystal's structure or ground state is in some doubt; see the notes after the results.", "structure": {"cell": {"a": 9.439, "c": 26.554}, "sites": [["Cs", "3a", 0, 0, 0], ["Cs", "9e", 0.5, 0, 0], ["La", "9d", 0.5, 0, 0.5], ["Ce", "3b", 0, 0, 0.5], ["Te", "6c", 0, 0, 0.233], ["Te", "18h", 0.1656, 0.8344, 0.566]], "relaxed_in": "r²SCAN+rVV10", "starting_structure": "a calculated one from the Alexandria database"}, "values": {"mean_charges_e": {"Cs": 0.76, "La": 1.77, "Ce": 1.73, "Te": -1.26}, "mean_basin_volumes_Å3": {"Cs": 41.2, "La": 24.1, "Ce": 23.4, "Te": 52.6}}, "ground_state": {"method": "r²SCAN+rVV10", "program": "our DFT code", "energy_above_hull_meV_per_atom": 0, "magnetic_order": "ferromagnetic", "kind_of_order_is_decided_in_this_method": false}, "notes_on_the_results": {"notes": ["The remaining notes are on the crystal's structure and ground state.", "The magnetic order is undecided, since the lowest states are too close to rank with confidence. The spins lie 9.4 Å or more apart and hardly couple, so they would be paramagnetic at all but the lowest temperatures.", "Beside the open 4f shell of trivalent Ce, the gap in r²SCAN+rVV10 usually opens at the 4f levels, and one of this size was typically a third of HSE06's in our tests."]}, "run_times": {"this_property": ["Our DFT code, r²SCAN+rVV10 single point with Bader charges (16 atoms, 4×4×4 k-mesh, spin-polarised): 91 s on 16 vCPUs (Intel Xeon)."]}}